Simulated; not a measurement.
{"film": "amorphous In–Ga–Zn oxide (In:Ga:Zn = 2:1:2)", "defect": "one added H", "method": "Plane-wave PAW DFT in VASP 6.6.1, with the potentials In_d, Ga_d_GW, Zn, O and H, at 450 eV, in a periodic amorphous cell of about 72 metal atoms, made self-consistent at the one k-point (¼, ¼, ¼). Each run begins with a rough one in PBEsol, which in a charged cell gives a BRMIX warning, as it starts from neutral atoms. Every run is a single point at a structure that r²SCAN relaxed in our DFT code, in a cell that a learned potential had quenched. A defect's structure is a minimum from a search about one site. It needn't be the lowest there, nor its charge the stable one. The cell has one defect for about 100 O, and a uniform background cancels any charge. Its O are matched to the perfect film's by the least movement, which also names any vacant site, and a distance from the defect is from the nearest of that site and its H. r²SCAN and LAK are meta-GGAs, and HSE06 is a screened hybrid. A shift is a core electron's binding energy, as XPS sees it, less its element's mean in the perfect cell. An initial-state shift has no hole, and is that of the depth of r²SCAN's 1s level, for the metals too. A shift with the hole comes from the cost in total energy of taking an electron from one atom's O 1s, In 3d, Ga 2p or Zn 2p shell and out of the cell, while the valence electrons relax, without spin, and the atoms and the other core electrons are held. That cost less the 1s level's depth is set against its mean over eight O, or two atoms of that metal, drawn at random from the perfect cell, and the difference is added to the initial-state shift. A defect's cell is aligned with the perfect one on the levels of the half of the atoms that lie furthest from the defect. The atoms described are any hydroxyl's O, the nearest metal to any H on metal and, where electrons are trapped, the nearby metal or pair of metals whose spheres gain most s electrons in r²SCAN. Beside an H, those must also match the metals that hold the electrons in our DFT code. If that leaves no O or no metal, the most changed one is added, which is that within 4 Å whose 1s level the defect moves most, up or down. In, Ga and Zn count as bonded to O within 2.65, 2.35 and 2.5 Å, and to H within 2.45, 2.2 and 2.25, and H to O within 1.3.", "film's_making": "The film is modelled by 7 cubic, periodic and stoichiometric cells of 161 atoms, with no surface and no hydrogen of their own. A learned potential cooled each from a melt, at 10 K/ps from 1,900 to 700 K, at no pressure. 1 more of this film's cells was dropped for beginning to crystallise. r²SCAN relaxed the cells to zero pressure, though a cube keeps a shear stress of about 1 GPa, and aged them: it put a vacancy (neutral, and +2) or a proton at each O, or a hydride beside each metal atom, relaxed, undid that and relaxed again, and kept any form that was over 0.04 eV lower with no O–O or metal–metal bond. A wider search can still find lower ones. A sputtered or ALD film isn't made so, and its structure may differ.", "known_errors": "An initial-state shift can have the wrong sign beside a defect: in our first 450 or so defects, r²SCAN's hole added 0.4 to 1.0 eV at a hydroxyl, and took 0.3 to 1.0 eV from a metal with trapped electrons, 0.2 ± 0.1 from a hydride's metal and 0.1 ± 0.2 from an O beside a vacancy. Beside a charged defect that was alone, with no free carriers, the shifts would be roughly 0.2 eV higher for each positive charge and lower for each negative one, which can be 100% of them, and that isn't added. The few drawn atoms leave the zero of the shifts with a hole unsure by about 0.04 eV, or 8% of a shift of 0.5 eV. In five defects' cells, a cutoff of 600 eV or four k-points moved r²SCAN's shifts by at most 0.01 eV, or 2% of their mean size. Between gases, such shifts were within about 5% of those of PySCF with all electrons, though each metal had only two or three gases. No larger cell was tried, and no second code has repeated a film.", "lab_check": "Against hydroxyls' measured O 1s shifts in eight crystalline hydroxides and oxyhydroxides, r²SCAN's were 14% (0.16 eV) off on average, mostly too small, which passes our bar of 25%. LAK's and HSE06's were 12% off. In amorphous InGaZnO₄, ZnGa₂O₄ and ZnAl₂O₄, seven separations of O 1s from a metal's line, less the same in that metal's own oxide, were 92% (0.23 eV) off in r²SCAN, which misses that bar, though the sources themselves scatter by 0.1 to 0.3 eV. The shifts of metal–metal bonds in GaSe and InSe had the right sign and were 33% too small, but are too few for a test. No shift at a vacancy or a hydride was checked.", "series": "XPS shifts: added H atoms in amorphous In–Ga–Zn oxide (In:Ga:Zn = 2:1:2)", "cell": {"name": "cell 6, site 78", "atoms_with_no_defect": "In28 Ga14 Zn28 O91", "side_Å": 12.82, "film's_density_g/cm³": 6.03}, "charge": "−1", "hydrogen_is": "H on metal", "atoms_within_4_Å_of_the_defect_or_described_below,_by_their_numbers_in_this_cell,_xyz_in_Å": "H 161: 0.00 0.00 0.00; Zn 49: 1.15 0.86 0.65; O 143: 1.62 1.81 -1.27; O 75: -0.24 -2.69 0.63; O 158: 2.38 -0.65 1.34; Ga 31: 1.35 -2.22 1.33; In 15: 1.36 0.34 -2.64; O 115: -2.49 0.58 -1.62; Zn 42: 0.04 -2.77 -1.26; O 98: 0.87 -1.59 -2.53; O 78: -0.18 1.85 2.52; In 18: -2.88 -1.41 -1.35; O 100: 2.37 2.38 1.19; Zn 47: 0.65 3.34 1.64; O 146: 0.02 1.75 -3.43; O 77: 2.63 -3.01 0.19", "about_this_form": ["This form came from a search for H on metal, which usually isn't the lowest at this charge: in r²SCAN a hydroxyl beside a metal–metal bond is often lower."], "atoms": [{"line": "O 1s of atom 78", "is": "the most changed O within 4 Å", "neighbours_(and_how_many_O_each_metal_has)": "Zn at 1.92 Å (4 O), Zn at 2.00 Å (4 O), In at 2.09 Å (5 O), Zn at 2.50 Å (4 O)", "from_the_defect_Å": 3.13, "in_the_perfect_film": "Zn at 1.96 Å (4 O), Zn at 2.08 Å (4 O), Zn at 2.11 Å (4 O), In at 2.16 Å (5 O)", "moved_from_there_Å": 0.15, "initial-state_shift_in_r²SCAN_eV": -0.08, "of_which_the_change_from_the_perfect_film_eV": -0.56, "shift_with_the_hole_eV": {"r²SCAN": -0.26, "LAK": -0.28, "HSE06": -0.27}}, {"line": "Zn 2p of atom 49", "is": "the nearest metal to an H on metal", "neighbours": "O at 2.03, 2.06, 2.19 and 2.50 Å; H at 1.57 Å; nearest metal Zn at 2.72 Å", "from_the_defect_Å": 1.57, "in_the_perfect_film": "O at 1.91, 2.00, 2.03 and 2.08 Å; nearest metal Zn at 2.60 Å", "moved_from_there_Å": 0.33, "initial-state_shift_in_r²SCAN_eV": 0.51, "of_which_the_change_from_the_perfect_film_eV": -0.01, "shift_with_the_hole_eV": {"r²SCAN": 0.17, "LAK": 0.17, "HSE06": 0.12}}], "other_atoms_within_4_Å": {"columns": "the atom (and its neighbours), its distance from the defect in Å, its initial-state shift in r²SCAN, and the change in that from the perfect film, in eV", "rows": ["O 143 (In3Zn) 2.74 0.06 -0.46", "O 75 (GaZn2) 2.77 -0.12 -0.16", "O 158 (InGaZn2, was GaZn2) 2.81 0.29 -0.08", "Ga 31 (4 O) 2.92 0.07 0.09", "In 15 (4 O) 2.99 0.28 -0.13", "O 115 (In2Zn) 3.02 -0.56 -0.09", "Zn 42 (4 O) 3.04 0.08 0.01", "O 98 (In2Zn) 3.11 -0.07 -0.06", "In 18 (4 O) 3.48 -0.28 0.05", "O 100 (InZn3) 3.57 -0.02 0.13", "Zn 47 (4 O) 3.78 -0.15 -0.12", "O 146 (In3Zn) 3.86 0.17 -0.26", "O 77 (InGa2) 4.00 0.15 -0.26"]}, "initial-state_shifts_in_r²SCAN_of_the_cell's_91_O": {"mean_change_from_the_perfect_film_of_the_9_within_4_Å_eV": -0.2, "greatest_eV": {"here": 0.6, "at_the_same_sites_in_the_perfect_film": 0.73}, "number_over_+0.8_eV": {"here": 0, "at_the_same_sites_in_the_perfect_film": 0}}, "rough_addition_to_the_shifts_beside_the_defect_if_it_were_alone,_with_no_background_or_free_carriers,_as_a_point_charge_in_the_film's_calculated_static_permittivity_eV": -0.2, "mean_seconds_for_one_hole_on_16_vCPUs,_with_the_last_two_starting_from_r²SCAN's_orbitals": {"the start in PBEsol": 219, "r²SCAN": 407, "LAK": 546, "HSE06": 2600}, "run_times": ["r²SCAN ground state, with core levels and field gradients, in VASP, 2 runs (161 to 162 atoms): 481 to 730 s each on 16 vCPUs (AMD EPYC, Intel Xeon).", "single points with a core hole in r²SCAN, then LAK, then HSE06, in VASP, 2 runs (162 atoms): 3,510 to 4,039 s each on 16 vCPUs (AMD EPYC, Intel Xeon).", "LAK ground state, with core levels and field gradients, in VASP (162 atoms): 599 s on 16 vCPUs (Intel Xeon).", "HSE06 ground state, with core levels and field gradients, in VASP (162 atoms): 2,888 s on 16 vCPUs (AMD EPYC)."]}